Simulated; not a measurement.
{"formula": "LaYSb", "space_group": "I4/mmm", "property": "electric field gradients and quadrupole couplings", "method": {"name": "r²SCAN+rVV10", "program": "dft", "known_error": "In our tests on 74 crystals, none a known magnet or with a U, 83 quadrupole couplings lay typically 10% from the measured ones, but small ones can be far off, and in four salts with nearly degenerate d orbitals Fe's Mössbauer splittings were mostly 1.6 to 3 times too large."}, "notes": ["The gradients are for atoms at rest. Vzz is the tensor's principal value of largest size. A coupling is the size of eQVzz/h, for the isotope's tabulated quadrupole moment Q (Stone, IAEA, INDC(NDS)-0833, 2021).", "Spin–orbit coupling is left out, which can move the gradients at and beside Sb. In our tests it moved some heavy elements' by next to nothing, and Bi's in Bi₂Se₃ by over half.", "The gradients are those of the magnetic state, whose order, uneven filling of the orbitals or slight distortion can give a site a gradient or an asymmetry that the structure's symmetry forbids. Where it makes a site's atoms differ, the largest is given. An NQR line leaves out the hyperfine field of that order, which would split it.", "The remaining notes are on the crystal's structure and ground state.", "r²SCAN+rVV10 can give a metal moments that are too large, or that the real one lacks, and can choose the wrong order."], "caution": "Some of these results are doubtful; see the notes after them.", "structure": {"cell": {"a": 4.608, "c": 17.597}, "sites": [["La", "4e", 0, 0, 0.1789], ["Y", "4c", 0, 0.5, 0], ["Sb", "4e", 0, 0, 0.3714]], "relaxed_in": "r²SCAN+rVV10", "starting_structure": "a guess, made by putting other elements into another crystal's structure, and relaxing or resizing it with learned potentials"}, "values": {"sites": {"La": {"Vzz_1e21_V_per_m2": -3.51, "asymmetry": 0.0, "isotope": "139La", "quadrupole_coupling_size_MHz": 17.5, "highest_NQR_line_MHz": 3.75}, "Y": {"Vzz_1e21_V_per_m2": 1.6, "asymmetry": 0.76}, "Sb": {"Vzz_1e21_V_per_m2": 0.76, "asymmetry": 0.0, "Vzz_axis": "along c (towards a neighbouring La)", "isotope": "121Sb", "quadrupole_coupling_size_MHz": 10.0, "highest_NQR_line_MHz": 3.01}}}, "ground_state": {"method": "r²SCAN+rVV10", "program": "dft", "energy_above_hull_meV_per_atom": 2, "magnetic_order": "ferromagnetic"}, "notes_on_the_results": {"notes": ["By Löwdin's projections, Sb's p orbital along the axis of Vzz holds 1.29 electrons, and the two across it 1.28 each on average. These counts move charge from anions to cations, so they compare only between sites with like neighbours, and to about 0.03 electron. In our tests an imbalance of under 0.2 electron followed the gradient poorly.", "At La and Y, a coarser mesh of k-points may change the gradient by up to a quarter, or by 0.04 × 10²¹ V/m² where it is small."]}, "run_times": {"this_property": ["r²SCAN+rVV10 single point with electric field gradients, 2 runs (6 atoms, spin-polarised): 39 s (1,125 k-points) and 53 s (2,352 k-points) on 16 vCPUs (AMD EPYC).", "r²SCAN+rVV10 single point (6 atoms, 512 k-points, spin-polarised): 79 s on 4 vCPUs (AMD EPYC).", "Together these used 30 vCPU-minutes."]}}